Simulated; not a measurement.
{"formula": "LaYO3", "space_group": "Imma", "property": "Seebeck coefficient against doping and temperature", "of": {"carriers": "electrons"}, "method": {"name": "Boltzmann equation at a constant relaxation time, on HSE06's bands with spin–orbit coupling, as our own script fitted them to its levels and r²SCAN's", "program": "The DFT code and BoltzTraP2 26.3.1", "known_error": "In our only tests with gaps over 1 eV in r²SCAN, on three oxides and TiCoSb, whose gaps reach 2.2 eV, it fell short of all 14 measured coefficients, typically by a third."}, "notes": ["BoltzTraP2 interpolated the bands from 146 k-points that symmetry leaves distinct, and misses further points near the edges by about 2 meV.", "Each mass is that of one parabolic band with as many electrons and the same conductivity or Seebeck coefficient.", "The values without an axis are for grains of all orientations side by side.", "While one sign of carrier conducts, the coefficient depends on how the relaxation time changes with energy, and not on its length. The second set of values has scattering in proportion to the density of states, which in doped crystals missed measurements by more, nearly always falling short, and sometimes had the wrong sign.", "Doping only moves the Fermi level in the static crystal's bands, which is crude at 10²¹ per cm³. Phonon drag and polarons are left out, and whether the crystal can be so doped or so heated isn't calculated.", "The remaining notes are on the crystal's structure and ground state.", "The gap in r²SCAN is typically 20 to 30% too narrow, by our tests."], "caution": "Some of these results are doubtful; see the notes after them.", "structure": {"cell": {"a": 6.009, "b": 8.673, "c": 5.939}, "sites": [["La", "4e", 0, 0.25, 0.47], ["Y", "4a", 0, 0, 0], ["O", "4e", 0, 0.25, 0.8606], ["O", "8g", 0.25, 0.0808, 0.25]], "relaxed_in": "r²SCAN", "starting_structure": "a calculated one from the Alexandria database"}, "values": {"net_doping_per_cm3": [1e+18, 1e+19, 1e+20, 1e+21], "seebeck_coefficient_microvolt_per_K": {"300 K": [-460, -266, -106, -36], "600 K": [-558, -361, -178, -71], "900 K": [-621, -423, -234, -103]}, "seebeck_coefficient_with_scattering_by_density_of_states_microvolt_per_K": {"300 K": [-407, -214, -66, -8], "600 K": [-497, -300, -122, -19], "900 K": [-551, -353, -165, -34]}, "seebeck_coefficient_by_axis_microvolt_per_K": {"a": {"300 K": [-458, -263, -99, -27], "600 K": [-550, -354, -170, -58], "900 K": [-610, -413, -224, -92]}, "b": {"300 K": [-461, -267, -109, -45], "600 K": [-560, -363, -180, -82], "900 K": [-626, -429, -241, -112]}, "c": {"300 K": [-460, -266, -106, -18], "600 K": [-558, -361, -178, -47], "900 K": [-614, -417, -226, -78]}}, "conductivity_over_relaxation_time_1e18_per_ohm_m_s": {"300 K": [0.038, 0.38, 3.5, 25], "600 K": [0.035, 0.34, 3.3, 25], "900 K": [0.031, 0.31, 3.0, 24]}, "conductivity_over_relaxation_time_by_axis_1e18_per_ohm_m_s": {"a": {"300 K": [0.025, 0.25, 2.2, 14], "600 K": [0.022, 0.22, 2.0, 13], "900 K": [0.019, 0.19, 1.8, 13]}, "b": {"300 K": [0.066, 0.65, 6.1, 46], "600 K": [0.06, 0.6, 5.7, 47], "900 K": [0.056, 0.55, 5.4, 47]}, "c": {"300 K": [0.024, 0.24, 2.2, 15], "600 K": [0.022, 0.22, 2.1, 14], "900 K": [0.02, 0.2, 1.9, 13]}}, "fermi_level_above_the_conduction_band_bottom_eV": {"300 K": [-0.08, -0.01, 0.09, 0.35], "600 K": [-0.21, -0.09, 0.06, 0.34], "900 K": [-0.37, -0.19, 0.01, 0.32]}, "conductivity_mass_in_electron_masses": {"300 K": [0.73, 0.74, 0.8, 1.1], "600 K": [0.81, 0.82, 0.86, 1.1], "900 K": [0.9, 0.9, 0.93, 1.2]}, "seebeck_mass_in_electron_masses": {"300 K": [0.77, 0.77, 0.83, 1.2], "600 K": [0.82, 0.83, 0.85, 1.2], "900 K": [0.89, 0.9, 0.92, 1.2]}, "highest_power_factor_over_relaxation_time_1e10_W_per_m_K2_s": {"300 K": 4.0, "600 K": 13, "900 K": 25}, "doping_at_that_power_factor_per_cm3": {"300 K": 8e+19, "600 K": 1e+21, "900 K": 1e+21}, "seebeck_coefficient_at_that_power_factor_microvolt_per_K": {"300 K": -117, "600 K": -71, "900 K": -103}, "with_a_coefficient_of_at_least_100_microvolt_per_K": {"highest_power_factor_over_relaxation_time_1e10_W_per_m_K2_s": {"600 K": 11}, "doping_at_that_power_factor_per_cm3": {"600 K": 2e+20}, "seebeck_coefficient_at_that_power_factor_microvolt_per_K": {"600 K": -134}}, "gap_of_these_bands_eV": 5.22}, "ground_state": {"method": "r²SCAN", "program": "dft", "energy_above_hull_meV_per_atom": 53, "magnetic_order": "none"}, "notes_on_the_results": {"notes": ["The bands are r²SCAN's, corrected by a fit to HSE06's own levels at 75 k-points. Near the edges the fit misses a point that is left out of it by about 9 meV, on average.", "The bands have a gap of 5.22 eV, against a gap of 4.34 eV in r²SCAN with spin–orbit coupling. HSE06 places f bands only roughly, so these results would be unreliable if the narrow f bands of La lay near a band edge, which this calculation doesn't tell.", "Within 0.3 eV of their bottom, the conduction bands have minima at Γ (one valley).", "The highest power factor is sought among the dopings of 10¹⁷ to 10²¹ per cm³ that give the coefficient the carriers' own sign, and leave the Fermi level within 0.5 eV of the gap. At 600 and 900 K it is still rising at one of those limits. At 600 K its coefficient is under 100 μV/K in size, so the carriers' own conduction of heat would leave a poor thermoelectric.", "The remaining notes are on the crystal's structure and ground state.", "Another structure of this formula, one from the Materials Project in space group Pnma, lies 37 meV per atom below the crystal."]}, "run_times": {"this_property": ["r²SCAN+SOC single point with band energies, 5 runs (10 atoms, 72 k-points): from 8 s (bands at 48 k-points) to 16 s (bands at 87 k-points) on 16 vCPUs (AMD EPYC), summing to 54 s.", "r²SCAN+SOC single point with band energies (10 atoms, 72 k-points, bands at 4 k-points): 16 s on 4 vCPUs (AMD EPYC).", "Gaussian-process model of a hybrid's correction to the bands, 4 runs: 1 to 3 s each on 4 vCPUs (AMD EPYC), summing to 8 s.", "HSE06+SOC single point with band energies, 3 runs (10 atoms, 3×3×3 k-mesh, light settings): from 59 s (bands at 20 k-points) to 76 s (bands at 27 k-points) on 16 vCPUs (AMD EPYC), summing to 3.4 min.", "BoltzTraP2, band interpolation and Boltzmann transport (10 atoms, 12 bands, 146 irreducible k-points): 8 s on 4 vCPUs (AMD EPYC).", "BoltzTraP2, band interpolation and search for valleys (10 atoms, 12 bands, 146 irreducible k-points): 3 s on 4 vCPUs (AMD EPYC).", "Together these used 71 vCPU-minutes."]}}